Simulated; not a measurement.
{"formula": "Cd7ZnTe8", "space_group": "F-43m", "property": "point defect", "of": {"defect": "Zn on Cd's site", "site": ["Cd", "4a", 0, 0, 0]}, "method": {"name": "r²SCAN+rVV10 supercell at one k-point, searched from several starting structures in PBEsol, corrected for its size, and set against HSE06's band edges", "program": "VASP 6.6.1, with our DFT code for the band edges and the permittivity, and pydefect 0.10.1 for the correction", "known_error": "This sort of defect wasn't checked systematically, but donors' levels deeper than 0.1 eV were 0.4 eV from measured ones on average, and anion vacancies' 0.6 eV; formation energies were 0.5 eV off for Schottky and Frenkel pairs, nearly all in halides, and a like calculation of neutral oxygen vacancies was 0.8 eV off."}, "notes": ["An electron that might trap itself beside it wasn't sought. Only the nearest neighbours are listed, so longer bonds may be left out.", "The remaining notes are on the crystal's structure and ground state.", "Without spin–orbit coupling, a narrow gap in r²SCAN+rVV10 of a compound of Sb, Te, Hg or Tl can be too wide as well as too narrow.", "With spin–orbit coupling a gap in r²SCAN+rVV10 is usually too narrow, so it needn't be nearer the real one than the gap without."], "caution": "Some of these results are doubtful; see the notes after them.", "values": {"host_band_gap_eV": 1.61, "stable_charges": [0], "transition_levels": [], "formation_energy_with_fermi_level_at_valence_band_top_eV": {"0": -0.02}, "formation_energy_with_fermi_level_in_mid_gap_eV": -0.02, "growth_for_these_energies": {"favours_the_defect": "most", "chemical_potentials_from_elements_at_0_K_eV": {"Zn": -0.04, "Cd": 0.0}, "in_equilibrium_with": ["the phases into which the crystal would decompose, in its place", "solid ZnTe from the Materials Project"]}}, "structure": {"cell": {"a": 12.924}, "sites": [["Cd", "4a", 0, 0, 0], ["Cd", "24g", 0.0015, 0.25, 0.25], ["Zn", "4b", 0.5, 0.5, 0.5], ["Te", "16e", 0.3804, 0.3804, 0.3804], ["Te", "16e", 0.8749, 0.8749, 0.8749]], "relaxed_in": "r²SCAN+rVV10", "starting_structure": "an ordered model of a disordered alloy, made by putting other elements into a structure from the Materials Project or the Crystallography Open Database and relaxing it with the learned potential PET-OMat"}, "ground_state": {"method": "r²SCAN+rVV10", "program": "our DFT code", "energy_above_hull_meV_per_atom": 7, "magnetic_order": "none"}, "notes_on_the_results": {"notes": ["Charges from +2 to −2 were calculated, in a supercell of 64 atoms whose images lie 12.9 Å apart. There, at one mean-value k-point, away from Γ, VASP relaxed 16 defect structures with PBEsol, and then, with r²SCAN+rVV10, the best at each charge that the defect held. A relaxation stops, often at its first step in the second functional, once it is predicted to gain under 4 meV more in the first or 8 meV in the second, and that gain is counted. One that runs out of steps may have up to 50 meV left. The size correction (after Kumagai and Oba) uses a static permittivity of 10.5. Of two sites it is on the one that is lowest at a charge of 0, by 0.08 eV in PBEsol. Its other charges were started only there, and on another site its levels may differ.", "Aligned by the mean electrostatic potential, HSE06's valence-band top lies 0.22 eV below r²SCAN+rVV10's, and its conduction-band bottom 0.20 eV above r²SCAN+rVV10's, whose gap is 1.18 eV with the supercell's settings. These values leave out spin–orbit coupling, which narrows the ground state's gap by 0.26 eV. Unless it is said below, a deep level stays put while those edges move, so its depth changes by that edge's shift.", "The defect is neutral at every Fermi level, with no level in the gap.", "At a charge of 0, it has 4 Te at 2.65 Å, where Cd had 4 Te at 2.80 Å.", "These energies put the crystal 7 meV per atom above its competing phases of other formulas, which is within the functional's error, so it is taken as level with them, which narrows the chemical potentials' range or fixes them.", "With the Fermi level at the valence-band top, the formation energy is 1.12 eV at a charge of +2. By these runs that charge is never stable, and in a larger cell the defect may not keep it.", "When neutral it costs about nothing, so it mixes freely with the host.", "The remaining notes are on the crystal's structure and ground state.", "The ground state's band edges weren't searched for again with spin–orbit coupling, so its gap with that may be too wide."]}, "run_times": {"this_property": ["Our DFT code, r²SCAN single point, 2 runs (16 atoms): 9 s (16 k-points) and 15 s (4×4×4 k-mesh) on 4 vCPUs (AMD EPYC).", "Our DFT code, r²SCAN single point with band energies, 3 runs (16 atoms): from 8 s (16 k-points, bands at 2 k-points) to 26 s (16 k-points, bands at 22 k-points) on 4 vCPUs (AMD EPYC), summing to 53 s.", "Our DFT code, HSE06 single point (16 atoms, 3×3×3 k-mesh): 67 s on 16 vCPUs (AMD EPYC).", "Our DFT code, r²SCAN DFPT Γ-point phonons, permittivity and Born charges with their ground state (16 atoms, 4×4×4 k-mesh, 4×4×4 k-mesh for the density and further k-points of its own for the field's response): 3.0 min on 16 vCPUs (AMD EPYC).", "pydefect, finite-size charge corrections, 14 runs: 2 to 3 s each on 4 vCPUs, summing to 31 s.", "Its runs, timed or not, include those on the perfect crystal, and any on an element, but not those behind its hull of competing phases."]}}